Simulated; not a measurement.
{"formula": "K4PaU3O12", "space_group": "Im-3m", "property": "magnetic ground state among collinear orders", "method": {"name": "r²SCAN+U (U = 1 eV on uranium)", "program": "dft", "known_error": "On oxides and halides of Ce and uranium we have tested it on only two measured magnets, which are too few to give its error."}, "notes": ["The moments are spins alone, and a site's is that within a sphere whose radius is about 0.4 of its atom's shortest bond.", "The values with spin–orbit coupling rest on a further run, with no atom moved and the spins started along c. All the others leave it out. A small change in an actinide's spin doesn't show that the coupling matters little.", "Few compounds of Pa have been made, so a missing competing phase is likelier than usual.", "The moments on uranium are the spins alone, without the orbital moment, which opposes the spin and is usually as large or larger. The real moments on uranium, and their order, may be quite different, or they may vanish.", "In our tests on UO₂, CeO₂ and CeF₃, the gap in r²SCAN+U was about 1 to 3 eV too narrow (against the measured gaps in Chen and Kaltsoyannis, J. Phys. Chem. C 126, 11426, 2022; Lukens et al., Chemical Science, 2023; and Itoh et al., Journal of Luminescence, 2009).", "With spin–orbit coupling a gap in r²SCAN+U is usually too narrow, so it needn't be nearer the real one than the gap without."], "caution": "Some of these results are doubtful; see the notes after them.", "structure": {"cell": {"a": 8.64}, "sites": [["K", "8c", 0.25, 0.25, 0.25], ["Pa", "2a", 0, 0, 0], ["U", "6b", 0, 0.5, 0.5], ["O", "12d", 0.25, 0, 0.5], ["O", "12e", 0.2513, 0, 0]], "relaxed_in": "r²SCAN+U (U = 1 eV on uranium)", "starting_structure": "a calculated one from the Alexandria database"}, "values": {"magnetic_order": "antiferromagnetic", "kind_of_order_is_decided_in_this_method": true, "net_moment_μB_per_formula_unit": 0.0, "site_moments_μB": {"U": [0.92, -0.92]}, "with_spin_orbit": {"sizes_of_spin_moments_μB": {"U": 0.86}}, "without_it_on_the_same_k_points": {"sizes_of_spin_moments_μB": {"U": 0.92}}, "list_of_orders": [{"order": "the ground state's order (spins opposed in all of the U–U pairs at 4.32 Å)", "energy_meV_per_magnetic_atom": -10.3}, {"order": "spins opposed in 2/3 of the U–U pairs at 4.32 Å", "energy_meV_per_magnetic_atom": -6.9}, {"order": "spins opposed in 1/3 of the U–U pairs at 4.32 Å", "energy_meV_per_magnetic_atom": -3.4}, {"order": "parallel spins", "energy_meV_per_magnetic_atom": 0}]}, "ground_state": {"method": "r²SCAN+U", "program": "dft", "energy_above_hull_meV_per_atom": 0}, "notes_on_the_results": {"notes": ["By their coarse meshes of k-points, the list's energies can be several meV off.", "Spins are opposed in all of the U–U pairs at 4.32 Å and in none at 6.11 Å. The spins form alternating (111) layers, 2.5 Å apart. The pairs that O bridges at over 140° are U–O–U at 4.32 Å (180°), all opposed.", "This is the lowest state found from five collinear starts. The list's distances and energies, per U, are from rougher runs with fewer k-points, on the structure relaxed from parallel spins. With the full k-points, and relaxed only where that promised a gain, this state lies 10.4 meV per U below parallel spins. Relaxing this order promised next to no gain, so its structure is the one to which the parallel start relaxed. The list leaves out the state without moments, which lies at +876.", "The electrons with a U may settle in several states, and this is the lowest that a search found in this cell.", "The ground state's band edges weren't searched for again with spin–orbit coupling, so its gap with that may be too wide."]}}